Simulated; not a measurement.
{"formula": "Cd4BeS5", "space_group": "I-4", "property": "Bader charges", "method": {"name": "r²SCAN, with Bader's analysis of the density", "program": "our DFT code", "known_error": "In our tests on over 100 crystals, our DFT code's and VASP's mean charges of an element differed by 0.01 e in the median, and by about 0.3 e at most, in perchlorates, where our DFT code's match a calculation with all the electrons."}, "notes": ["Sites are numbered by element in the order of the structure's list, and are given only where an element's atoms differ by 0.05 e or more.", "A Bader charge is not an oxidation state: in a salt it's usually smaller, and in an alloy it also counts how the atoms share the space.", "Our own script averages the atoms' charges, and gives any maximum of the density on a bond between two like atoms of a non-metal or metalloid to those atoms.", "The remaining notes are on the crystal's structure and ground state.", "The gap in r²SCAN is typically 20 to 30% too narrow, by our tests."], "structure": {"cell": {"a": 8.922, "c": 5.691}, "sites": [["Cd", "8g", 0.1045, 0.2902, 0.4999], ["Be", "2a", 0, 0, 0], ["S", "2c", 0, 0.5, 0.25], ["S", "8g", 0.0837, 0.8217, 0.786]], "relaxed_in": "r²SCAN", "starting_structure": "a calculated one, made by putting other elements into a structure from the Materials Project or the Crystallography Open Database and relaxing it with the learned potential PET-OMat"}, "values": {"mean_charges_e": {"Cd": 0.93, "Be": 1.68, "S": -1.08}, "charges_of_unlike_sites_e": {"S1": -0.94, "S2": -1.12}, "mean_basin_volumes_Å3": {"Cd": 20.2, "Be": 2.1, "S": 28.7}}, "ground_state": {"method": "r²SCAN", "program": "our DFT code", "energy_above_hull_meV_per_atom": 25, "magnetic_order": "none"}, "run_times": {"this_property": ["Our DFT code, r²SCAN single point with Bader charges (10 atoms, 180 k-points): 17 s on 4 vCPUs (AMD EPYC)."]}}